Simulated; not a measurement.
{"formula": "BaAu4Si", "space_group": "Cmcm", "property": "optical response and colour of a metal", "method": {"name": "r²SCAN", "program": "dft", "known_error": "In our tests on 21 metals, its reflectance near 633 nm missed the measured one by 4 percentage points in the median, but by 19 to 28 in copper, TiN and AuAl₂, and in an earlier test by 38 in VN."}, "notes": ["The spectrum is that of independent particles, without local fields or spin–orbit coupling. The free electrons' damping isn't calculated, but taken as 0.1 eV. The transitions between bands are smeared by 0.1 eV, and their lifetimes, which would smooth peaks and dips, are left out.", "A reflectance is a flat surface's at normal incidence, and the colour is that of its mirror reflection in daylight. They and ε are means over polarisations. The film is free-standing and has that mean ε, and the sunlight is AM1.5G. The sphere is far smaller than the wavelength, and a value for a range is a mean over photon energy.", "r²SCAN puts the filled d bands of Au too high, so any transitions from them begin too low, in a true metal by some tenths of an eV.", "The lowest plasmon is taken as the first energy at which ε₁ rises through zero with an ε₂ under 2, or under 5 if that zero is sharp."], "values": {"unscreened_plasma_energy_of_free_electrons_eV": 3.53, "least_unscreened_plasma_energy_over_polarisations_eV": 3.2, "polarisation_of_plasmon_and_onset": "along a", "lowest_plasmon_eV": null, "interband_onset_eV": null, "reflectance_percent": {"450 nm": 54, "550 nm": 59, "633 nm": 63, "650 nm": 64}, "permittivity_at_633_nm": {"ε1": -8.7, "ε2": 15}, "interband_ε2": {"0.5 eV": 66, "0.75 eV": 67, "1 eV": 45, "1.25 eV": 33, "1.5 eV": 26, "2 eV": 14, "3 eV": 7.7, "5 eV": 5.0}, "plasmonic_quality_−ε1/ε2_at_633_nm": 0.58, "colour_CIELAB": {"L*": 81, "a*": 1, "b*": 6, "C*": 6}, "sunlight_absorbed_by_an_opaque_piece_percent": 37, "daylight_through_a_10_nm_film_percent": 33, "width_of_hyperbolic_range_eV": 0.0, "absorption_of_a_small_sphere_in_water_um2_per_um3": {"400 to 700 nm": 25, "700 to 1350 nm": 4.6}, "mean_interband_ε2_from_800_to_2500_nm": 46}, "structure": {"cell": {"a": 4.635, "b": 20.242, "c": 5.793}, "sites": [["Ba", "4c", 0, 0.3771, 0.25], ["Au", "4a", 0, 0, 0], ["Au", "4c", 0, 0.5543, 0.25], ["Au", "8f", 0, 0.2091, 0.0029], ["Si", "4c", 0, 0.1065, 0.25]], "relaxed_in": "r²SCAN", "starting_structure": "a calculated one from the Alexandria database"}, "ground_state": {"method": "r²SCAN", "program": "dft", "energy_above_hull_meV_per_atom": 95, "magnetic_order": "none"}, "notes_on_the_results": {"notes": ["The free electrons' plasma energy is 3.53 eV (3.9 along a, 3.2 along b and 3.4 along c). The plasmon is given for light polarised along a, where the crystal conducts best. That polarisation's ε₁ first rises through zero at 5.30 eV, but with an ε₂ of 4.5 that is too damped to count as a plasmon. With such a loss a zero counts only if its width is under a fifth of its energy, and this one's width is 3.07 eV. That polarisation has no plasmon up to 20 eV.", "For light polarised along a, the ε₂ of the transitions between bands is already over 1 at 0.3 eV, the lowest energy that is looked at, so no onset is given.", "At 633 nm, by axis, ε is −4.6 + 16i along a, −13 + 13i along b and −8.8 + 16i along c. Depending on the polarisation, it reflects 56% along a, 71% along b and 63% along c, a contrast of 14 points by the unrounded values.", "The absorption of a small sphere of it in water has no strong, clear peak between 0.5 and 5 eV, but rises to 78 μm² per μm³ by 5 eV. The sphere's plasmon needs ε₁ near −3.5 and a small ε₂.", "From 3.86 eV to 8 eV, the highest that is looked at, ε₁ is negative for one polarisation and positive for another, and that is the widest of several such stretches. But to count as hyperbolic it has to be larger in size than ε₂ in both, and no such range is 0.05 eV wide. Within that stretch it comes nearest at 5.52 eV, where ε is 0.46 + 4.9i along a, 0.94 + 4.5i along b and −0.85 + 4.2i along c."]}, "run_times": {"this_property": ["r²SCAN single point with independent-particle optics (12 atoms, 280 k-points, 140-point k-mesh for the optics, 178 bands, k·p interpolation between the k-points): 1.9 min on 4 vCPUs (Intel Xeon)."]}}